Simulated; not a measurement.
{"subject": "Segregation of F as an interstitial to the Σ5 (310)[001] symmetric tilt boundary of CoSi2 (fluorite)", "series": ["Guests as interstitials at the Σ5 (310)[001] symmetric tilt boundary of CoSi2 (fluorite), in which the guest changes", "F as an interstitial at the grain boundaries of CoSi2 (fluorite), in which the boundary changes"], "method": "Plane-wave PAW r²SCAN, at a cutoff of 570 eV, with no spin–orbit coupling, zero-point energy or entropy. The periodic cell has 174 sites and one guest for every 0.89 nm² of the boundary, 8.4 Å from its images. Its size is fixed, and its second boundary, whose atoms are held, is 12.4 Å away. The learned potential PET-MAD proposed forms at the boundary from 66 starts. r²SCAN relaxed 6 of those forms, mostly the likeliest to be lowest. The perfect crystal, in a cell of 96 sites, was searched likewise. The potential also started the guest on the host's sites, with that atom pushed into a hole or onto the face, and in further holes. Forms that DFT found lower from those are included. Throughout, the perfect crystal included, the guest is an added atom. It may prefer another sort of site, which isn't compared here. A guest beside a vacancy wasn't tried, and a large one may lie lower there. Relaxations ran to 0.015 eV/Å, looser than the program's default, on 4 k-points with a Gaussian smearing of 0.25 eV. Each energy is a single point on 26 k-points, at a smearing of 0.15 eV, with a search for lower electronic states, extrapolated to no smearing. In those the program solves a few k-points and interpolates to the rest, which isn't its default, and the search's trials take a coarser mesh. The other cells' meshes are about as dense. The other methods are such single points on r²SCAN's lowest structures, scaled to their own volume of CoSi2: PBEsol (510 eV, lengths × 0.9993) and RPBE (510 eV, lengths × 1.0144). Neighbours are an element's atoms up to 1.25 times as far as its nearest. A segregation energy is a form's energy less that of the guest's lowest form in the perfect crystal, so a negative one means that the boundary binds it. The perfect crystal's lowest form was also relaxed in r²SCAN in a cell of 324 sites. That changes its lowest energy by -0.10 eV in r²SCAN, and the segregation energies count from there. PBEsol and RPBE take r²SCAN's change. Whether the guest would dissolve or precipitate isn't tested.", "known_errors": "In our tests on 6 cases in conducting compounds, twice the area moved the lowest segregation energy by 0.03 eV on average (3% of the mean size, and at most 0.05 eV), and the change in the work of separation by 0.02 eV on average (2% of the mean size, and at most 0.03 eV). Harder searches on other potentials found a form over 0.05 eV lower, in the bulk or at the boundary, in 1 of 20 random cases, and on the faces in 1 of 20. The wider cells were of NiAl, RuAl and TiN, the searches were in those, ZrN and TaN, and neither had a silicide or an antisite. An added guest in a conducting compound has many forms. ", "lab_check": "Too few measurements could be compared to pass or fail our segregation energies in conducting compounds. Against the only one, a loosely measured free energy in NiAl, r²SCAN bound the guest too strongly, by 438% of the measured size.", "clean_boundary": {"method": "r²SCAN", "crystal": "fluorite", "sigma": 5, "disorientation_deg": 36.87, "energy_J_m2": 1.29, "excess_volume_A": 0.22, "work_of_separation_J_m2": 3.41, "roomiest_hole_radius_A": 2.49, "roomiest_hole_radius_in_the_bulk_A": 2.3, "repeat_in_coincidence_cells": 2, "found_by": "A search of 6,984 trials on interatomic potentials, ranked by the learned PET-MAD, varied the grains' slide, the boundary's number of atoms and its repeat, at the crystal's composition. r²SCAN relaxed the lowest candidates, and this is the lowest of those that ended soundly, or the simplest that ties with it. Another form lies within 3% of its energy."}, "in_the_perfect_crystal": [{"form": "near a site of Co, whose atom it has pushed into a hole", "r²SCAN": {"site_without_the_guest": {"neighbours": "8 Si at a mean 2.30 Å", "Voronoi_volume_A3": 10.6}, "guest_to_the_pushed_atom_A": 3.18, "guest_off_that_site_A": 0.95, "guest_to_neighbours_A": {"Si": [1.85, 1.86]}, "guest_Voronoi_volume_A3": 13.8, "largest_move_of_the_host_but_for_the_pushed_atom_A": 0.26, "guest_Bader_charge_e": -0.99}}, {"form": "interstitial", "r²SCAN": {"nearest_site_of_the_clean_cell_A": 1.36, "guest_to_neighbours_A": {"Si": [1.79, 1.79], "Co": [1.9]}, "guest_Voronoi_volume_A3": 11.8, "largest_move_of_the_host_A": 0.53, "guest_Bader_charge_e": -0.97, "above_the_lowest_eV": 1.11}}], "at_the_boundary": [{"form": "near a site of Si, whose atom it has pushed into a hole, 1.7 Å from the plane", "such_places_per_nm2": 1.12, "r²SCAN": {"site_without_the_guest": {"neighbours": "1 Co at a mean 2.18 Å and 6 Si at a mean 2.53 Å", "Voronoi_volume_A3": 15.0}, "guest_to_the_pushed_atom_A": 2.66, "guest_off_that_site_A": 1.18, "guest_to_neighbours_A": {"Si": [1.8, 1.84]}, "guest_Voronoi_volume_A3": 14.2, "largest_move_of_the_host_but_for_the_pushed_atom_A": 0.26, "guest_Bader_charge_e": -0.99, "segregation_energy_eV": -1.48}}, {"form": "near a site of Si, whose atom it has pushed into a hole, 1.6 Å from the plane", "such_places_per_nm2": 1.12, "r²SCAN": {"site_without_the_guest": {"neighbours": "1 Co at a mean 2.18 Å and 6 Si at a mean 2.53 Å", "Voronoi_volume_A3": 15.0}, "guest_to_the_pushed_atom_A": 2.63, "guest_off_that_site_A": 1.1, "guest_to_neighbours_A": {"Si": [1.8, 1.84]}, "guest_Voronoi_volume_A3": 14.3, "largest_move_of_the_host_but_for_the_pushed_atom_A": 0.28, "guest_Bader_charge_e": -0.99, "segregation_energy_eV": -1.3}}, {"form": "interstitial, on the plane", "such_places_per_nm2": 1.12, "r²SCAN": {"nearest_site_of_the_clean_cell_A": 1.17, "guest_to_neighbours_A": {"Si": [1.67, 1.93]}, "guest_Voronoi_volume_A3": 12.5, "largest_move_of_the_host_A": 0.53, "guest_Bader_charge_e": -0.99, "segregation_energy_eV": -1.3}}, {"form": "interstitial, on the plane", "such_places_per_nm2": 1.12, "r²SCAN": {"nearest_site_of_the_clean_cell_A": 1.22, "guest_to_neighbours_A": {"Si": [1.69, 1.91]}, "guest_Voronoi_volume_A3": 12.6, "largest_move_of_the_host_A": 0.5, "guest_Bader_charge_e": -0.98, "segregation_energy_eV": -0.91}}, {"form": "near a site of Co, whose atom it has pushed into a hole, 0.7 Å from the plane", "such_places_per_nm2": 1.12, "r²SCAN": {"site_without_the_guest": {"neighbours": "6 Si at a mean 2.31 Å and 3 Co at a mean 2.86 Å", "Voronoi_volume_A3": 12.8}, "guest_to_the_pushed_atom_A": 2.89, "guest_off_that_site_A": 1.28, "guest_to_neighbours_A": {"Si": [1.7]}, "guest_Voronoi_volume_A3": 13.4, "largest_move_of_the_host_but_for_the_pushed_atom_A": 0.29, "guest_Bader_charge_e": -0.95, "segregation_energy_eV": -0.69}}, {"form": "interstitial, 0.6 Å from the plane", "such_places_per_nm2": 1.12, "r²SCAN": {"nearest_site_of_the_clean_cell_A": 1.35, "guest_to_neighbours_A": {"Si": [1.68], "Co": [2.0]}, "guest_Voronoi_volume_A3": 13.6, "largest_move_of_the_host_A": 0.47, "guest_Bader_charge_e": -0.92, "segregation_energy_eV": -0.63}}], "lowest_form": {"segregation_energy_eV": {"r²SCAN": -1.48, "PBEsol": -1.29, "RPBE": -1.36}, "agreement": "The methods agree on the sign. In r²SCAN, PBEsol and RPBE the boundary binds the guest. They span 0.19 eV, or 13% of the largest."}, "cohesion": {"method": "The cell is parted at a weak cut, though not the weakest, by 13 Å of vacuum, with a dipole correction, and relaxed. The change in the work of separation is the guest's energy on the faces less that in its lowest form at the boundary (Rice and Wang's measure), so a positive one strengthens it and a negative one embrittles it. This is ideal brittle parting, with no plasticity, and it matters only as far as the guest gathers there. r²SCAN relaxed 4 of the potential's forms on the faces.", "lab_check": "Too few measurements could be compared to pass or fail our changes to cohesion in conducting compounds. r²SCAN had the right sign for 0 of 2 guests that mechanical tests find to strengthen NiAl's boundaries, or for 2 of 2 with the guest left where the cut finds it. No other compound was checked.", "doubts": ["Some of these results are doubtful; see the notes after them."], "with_the_guest_in_its_lowest_form_on_or_just_under_either_face": {"form": "added, 1.4 Å beyond the outermost plane of a face that ends in Si", "r²SCAN": {"guest_to_neighbours_A": {"Si": [1.61]}, "largest_move_of_the_host_A": 0.14, "guest_Bader_charge_e": -0.89, "change_in_work_function_eV": 0.24, "segregation_energy_eV": -3.75}, "change_in_work_of_separation_eV_per_guest": {"r²SCAN": -2.28, "PBEsol": -2.34, "RPBE": -2.3}, "at_this_coverage": {"r²SCAN": {"J_m2": -0.41, "percent_of_the_clean_work": -12.0}}, "agreement": "The methods agree on the sign. In r²SCAN, PBEsol and RPBE it lowers the work of this parting, which may not be the easiest. They span 0.06 eV, or 3% of the largest.", "on_another_form": "In PBEsol the change is that of another of r²SCAN's forms there, which lies lower in that method."}, "with_the_guest_left_where_that_cut_finds_it": {"form": "added, 0.6 Å beyond the outermost plane of a face", "r²SCAN": {"guest_to_neighbours_A": {"Si": [1.62]}, "largest_move_of_the_host_A": 0.44, "guest_Bader_charge_e": -0.9, "change_in_work_function_eV": 0.16, "segregation_energy_eV": -3.71}, "change_in_work_of_separation_eV_per_guest": {"r²SCAN": -2.24, "PBEsol": -2.34, "RPBE": -2.35}, "at_this_coverage": {"r²SCAN": {"J_m2": -0.4, "percent_of_the_clean_work": -11.8}}, "agreement": "The methods agree on the sign. In r²SCAN, PBEsol and RPBE it lowers the work of this parting, which isn't the easiest. They span 0.11 eV, or 5% of the largest."}, "notes_on_the_results": {"doubts": ["Relaxed again without the guest, the host of the form that the cut leaves ends in another form, 0.12 eV below the clean parted cell in r²SCAN. The guest's energies there count from that host. If it takes that form only once the guest has gone, they're too high by as much.", "In r²SCAN and RPBE, on the faces, the cell without the guest is magnetic, which may be an artefact.", "So its faces are metastable, and the value of a guest that disturbs them is unsure by up to about 0.6 eV."]}}, "structure": {"about": "The lowest form at the boundary, relaxed in r²SCAN, in Å, from the guest outwards. The boundary is normal to z.", "cell": [[10.631, 0.0, 0.0], [0.0, 8.405, 0.0], [0.0, 0.0, 24.816]], "atoms": "F 0.00 0.00 0.00; Si 0.67 1.10 1.27; Si 0.66 -1.68 0.34; Si -2.16 -0.38 -1.49; Si 0.93 1.81 -1.87; Co 1.86 -0.70 2.06; Si -2.34 -1.67 0.37; Si -2.38 1.09 1.23; Si 2.49 -0.11 -1.74; Co -0.94 0.74 -2.92; Co 1.74 -2.23 -1.60; Co 1.93 2.63 0.15; Co -0.85 1.83 2.68; Co -0.83 -3.15 1.09; Si 3.15 -1.38 0.30; Si 3.14 1.04 1.32; Si 0.47 0.16 3.66; Si 0.48 -2.34 2.84; Si -2.72 1.93 -1.70; Si 0.46 -1.09 -3.57; Co -0.87 3.26 -2.11; Si 0.51 3.56 1.93; Co -3.56 -0.67 1.97; Si 0.46 -4.11 -0.56; Si -2.19 0.17 3.65; Si -2.18 -2.34 2.84; Co 4.29 0.52 -0.48; Co -3.51 2.75 0.29; Si -2.15 -1.14 -3.79; Si 3.35 2.42 -1.91; Co -3.60 -2.19 -1.72; Si -2.17 -4.03 -0.54; Si -2.20 3.58 1.97; Si 0.51 -3.59 -3.01; Co -0.85 -1.50 4.49; Si 0.47 1.32 -4.64; Si -4.56 0.01 -1.69; Si 3.18 -2.37 2.84; Si 3.17 0.19 3.72; Si 3.05 -3.87 -0.53; Si 3.14 -1.26 -3.79; Co 1.73 3.00 -3.71; Si -4.92 -1.42 0.29; Si 3.15 3.57 1.96; Si -4.89 1.10 1.19; Si 0.46 2.68 4.44; Si -2.24 -3.59 -3.04; Co 4.31 0.50 -2.97; Si -2.18 1.31 -4.73; Co -0.83 -2.77 -4.59; Co 4.45 -3.14 1.03; Si -2.18 2.68 4.43; Si 3.05 -3.70 -2.95; Co 4.46 1.92 2.90; Co 1.77 -0.42 -5.38; Co 1.79 1.01 5.34; Co 1.81 -4.03 3.63; Si 3.07 1.34 -4.65; Co -4.96 2.33 -1.87; Co -3.32 2.96 -3.74; Si -4.85 0.19 3.67; Si -4.88 -2.35 2.83; Si 3.11 2.72 4.54; Si 0.50 -0.70 6.16; Si 0.49 -3.19 5.33; Si -4.89 -1.25 -3.76; Si -4.82 -4.03 -0.55; Si -4.85 3.59 1.99; Co -3.54 -0.39 -5.39; Co -3.52 -4.00 3.66; Co -3.50 1.03 5.34; Co 4.47 -1.51 4.54; Si -2.19 -0.66 6.14; Si -2.18 -3.18 5.34; Si 0.48 -2.06 -6.31; Si 0.46 3.86 -5.47; Co -0.83 2.17 -6.33; Si -4.84 1.37 -4.50; Si -4.79 -3.90 -2.95; Si -2.19 -2.03 -6.30; Si 3.13 -3.19 5.37; Si 3.15 -0.64 6.21; Co 4.47 -2.97 -4.50; Si -2.13 3.86 -5.47; Co -0.87 3.51 6.11; Si 0.48 0.45 -7.11; Si -4.82 2.73 4.54; Si 0.42 1.80 6.97; Si 3.15 -2.08 -6.26; Si 3.10 3.82 -5.44; Si -2.20 0.47 -7.13; Si -2.15 1.82 6.99; Co 1.82 -2.33 7.08; Si 3.13 0.46 -7.07; Si 3.07 1.88 7.01; Si -4.84 -0.64 6.19; Si -4.82 -3.17 5.38; Co -0.85 0.01 7.86; Co 4.47 2.16 -6.23; Co -0.85 -1.22 -7.96; Si -4.78 3.80 -5.42; Si -4.87 -2.08 -6.24; Co -3.46 -2.30 7.07; Co 1.81 -3.73 -7.12; Co 4.45 3.53 6.24; Si 0.48 3.01 -8.00; Si -4.85 0.47 -7.09; Si -4.79 1.89 7.02; Si 0.46 -4.02 7.75; Co -3.51 -3.73 -7.10; Si -2.19 3.00 -7.98; Si 3.12 2.96 -7.92; Si 0.50 -1.64 8.87; Si -2.15 -4.04 7.81; Co 1.82 1.29 -8.79; Co 4.46 0.27 7.93; Co 4.46 -1.21 -7.94; Co 1.60 2.68 8.67; Si -2.13 -1.65 8.88; Si 0.47 -2.90 -8.81; Si 3.17 -1.44 8.68; Si 0.55 0.82 9.41; Si 3.10 -4.10 7.96; Si -2.18 -2.89 -8.78; Co -3.53 1.31 -8.81; Si 0.47 -0.37 -9.63; Si -2.23 0.83 9.40; Si -4.83 2.98 -7.91; Co -3.40 2.70 8.74; Si 3.14 -2.90 -8.79; Si -2.17 -0.35 -9.62; Si -4.75 -4.06 7.80; Si -4.83 -1.44 8.65; Si 3.08 1.18 9.48; Si 3.15 -0.38 -9.63; Co -0.77 -3.47 9.59; Si -4.84 -2.89 -8.75; Co -0.88 3.84 -9.69; Co -0.87 2.38 10.26; Si -4.75 1.00 9.47; Si 0.49 2.15 -10.46; Si -4.85 -0.38 -9.62; Co 1.81 -2.04 -10.49; Co 1.87 -0.57 10.74; Si -2.24 2.18 -10.51; Co 4.60 -3.19 9.43; Si 3.14 2.11 -10.45; Co -3.48 -2.04 -10.45; Co 4.46 3.79 -9.57; Co -3.46 -0.51 10.77; Co -0.88 0.50 -11.31; Si 0.95 3.79 10.68; Si 2.80 -2.69 10.71; Co 3.19 3.44 10.53; Si -2.61 3.95 10.64; Si -4.87 2.13 -10.47; Si -4.23 -2.61 10.68; Si 0.51 -3.77 -11.31; Si 0.44 1.31 11.85; Si -0.79 -2.80 11.67; Si -2.18 1.35 11.85; Si -5.11 3.28 10.51; Si -2.22 -3.76 -11.34; Si 0.57 -1.10 -12.16; Co 4.46 0.42 -11.40; Si 3.12 -3.79 -11.25; Si 3.09 1.33 11.86; Si -2.25 -1.12 -12.15; Si 3.19 -1.31 -12.14; Co 1.78 2.97 -12.14; Si -4.80 -3.75 -11.12; Si -4.76 1.15 11.88; Si -4.85 -1.32 -12.13; Co -3.65 3.05 -12.28; Co 4.62 -3.25 11.92"}, "run_times": ["relaxations with the learned potential PET-MAD, which propose the guest's sites, 4 runs (96 to 174 atoms): 121 to 634 s each on 16 vCPUs (AMD EPYC, Intel Xeon).", "r²SCAN relaxation, 23 runs (96 to 175 atoms): 46 to 757 s each on 8 vCPUs (AMD EPYC, Intel Xeon).", "r²SCAN single point, with a search for lower electronic states, in the DFT code, 5 runs (96 to 97 atoms): 453 to 633 s each on 8 vCPUs (AMD EPYC, Intel Xeon).", "PBEsol stresses of the perfect crystal, for its lattice, in the DFT code (3 atoms): 6 s on 16 vCPUs (AMD EPYC).", "PBEsol single point, with a search for lower electronic states, in the DFT code, 2 runs (96 to 97 atoms): 263 to 292 s each on 8 vCPUs (AMD EPYC).", "RPBE stresses of the perfect crystal, for its lattice, in the DFT code (3 atoms): 6 s on 16 vCPUs (AMD EPYC).", "RPBE single point, with a search for lower electronic states, in the DFT code, 2 runs (96 to 97 atoms): 343 to 434 s each on 8 vCPUs (AMD EPYC).", "r²SCAN single point, with a search for lower electronic states, in the DFT code, 6 runs (174 to 175 atoms): 1,048 to 1,757 s each on 16 vCPUs (AMD EPYC).", "r²SCAN single point, with a search for lower electronic states, in the DFT code, in which at least one calculation stopped for want of memory (175 atoms): 1,443 s on 16 vCPUs (AMD EPYC).", "r²SCAN single point, with a search for lower electronic states, in the DFT code, 6 runs (174 to 175 atoms): 66 to 250 s each on one H200.", "PBEsol single point, with a search for lower electronic states, in the DFT code, 6 runs (174 to 175 atoms): 22 to 88 s each on one H200.", "RPBE single point, with a search for lower electronic states, in the DFT code, 6 runs (174 to 175 atoms): 24 to 65 s each on one H200.", "r²SCAN relaxation, 5 runs (174 to 175 atoms): 29 to 53 s each on one H200.", "r²SCAN relaxation, 3 runs (175 atoms): 1,479 to 2,027 s each on 16 vCPUs (Intel Xeon).", "r²SCAN relaxation, 2 runs (174 to 325 atoms): 18 to 43 s each on one H100.", "r²SCAN single point, with a search for lower electronic states, in the DFT code, 2 runs (324 to 325 atoms): 99 to 104 s each on one H100."]}